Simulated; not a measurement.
{"material": "CuAu(101) on TaSi₂(11−21) (C40 structure)", "family": "metal films on silicides and a germanide", "design": {"metal": "CuAu(101)", "substrate": "TaSi2(11-21)"}, "interface": "CuAu(101) on TaSi₂(11−21) (C40 structure)", "metal_structure": "L1₀", "model": "A clean film on a clean face, at 0 K. It is strained to a common cell with at least six of its atoms to a layer, and never to a smaller one or a multiple of that, even where the two lattices match, so it usually meets the face at many different sites. The work of adhesion is the work to part them, or twice the metal's surface energy if that is less. The contact angle follows from it by the Young–Dupré equation.", "method": "r²SCAN+rVV10 with PAW at 450 eV, in the DFT code. The learned potential PET-MAD searched for the face's reconstruction and the film's placing, and DFT relaxed the lowest that it found, with the ceramic's lower half held and the film's outer layers rigid. There is no dipole correction. Each material's crystal and surface energy, and an insulator's band edges, were calculated once beforehand, and aren't among this design's timed runs.", "check_against_measurements": {"summary": "No measurement of wetting was found for these crystals, so the values are unchecked. On insulating oxides and halides, the same method's changes were 0.73 J/m² off, against 0.84 for predicting none.", "properties": {}}, "warnings": ["The film is perfectly ordered, and none of its elements is let gather at a face. Its contact angle is only formal."], "work_of_adhesion_J_per_m2": 2.78, "work_to_part_J_per_m2": 2.78, "work_to_part_before_sides_relax_J_per_m2": 3.13, "work_to_part_by_PET_MAD_J_per_m2": 2.36, "given_back_as_sides_relax_J_per_m2": {"film": 0.28, "ceramic": 0.07}, "contact_angle_degrees": 12, "metal_surface_energy_J_per_m2": 1.41, "ceramic_surface_energy_mean_of_both_faces_J_per_m2": 2.35, "first_layer_above_highest_ceramic_atom_angstrom": 1.86, "first_layer_to_nearest_ceramic_atom": {"Au–Si": {"least_angstrom": 2.53, "mean_angstrom": 2.7, "film_atoms": 9, "film_atoms_near_the_least": 8, "near_means_within_angstrom": 0.35}, "Au–Ta": {"least_angstrom": 2.79, "mean_angstrom": 3.04, "film_atoms": 9, "film_atoms_near_the_least": 7, "near_means_within_angstrom": 0.35}, "Cu–Si": {"least_angstrom": 2.32, "mean_angstrom": 2.52, "film_atoms": 9, "film_atoms_near_the_least": 8, "near_means_within_angstrom": 0.35}, "Cu–Ta": {"least_angstrom": 2.66, "mean_angstrom": 2.88, "film_atoms": 9, "film_atoms_near_the_least": 7, "near_means_within_angstrom": 0.35}}, "in_the_top_angstrom_of_a_cell_of_the_bare_face": "6 Si and 3 Ta", "area_angstrom2": 115.2, "film_principal_strains": [0.0251, -0.0328], "angle_as_laid_between_film_shortest_in_plane_bond_and_face_shortest_repeat_degrees": 0.0, "k_mesh": [3, 2, 1], "crystals": ["TaSi₂ is indexed in P6422, with a = 4.767 Å, c = 6.556 Å, as DFT relaxed it. It started from the Crystallography Open Database's entry 1532207, which PET-MAD relaxed first.", "CuAu is indexed in P4/mmm, with a = 2.845 Å, c = 3.533 Å, as DFT relaxed it. It started from the Crystallography Open Database's entry 9004223, which PET-MAD relaxed first."], "structure_relaxed_by_PET_MAD": {"cell_angstrom": [[-4.205, 7.105, 0.0], [-12.006, -7.105, 0.0], [0.0, 0.0, 27.205]], "elements": ["Si", "Si", "Ta", "Ta", "Si", "Si", "Ta", "Ta", "Si", "Si", "Si", "Si", "Si", "Si", "Ta", "Ta", "Si", "Si", "Si", "Si", "Ta", "Ta", "Si", "Si", "Ta", "Ta", "Si", "Si", "Si", "Si", "Si", "Si", "Ta", "Ta", "Si", "Si", "Si", "Si", "Ta", "Ta", "Si", "Si", "Ta", "Ta", "Si", "Si", "Si", "Si", "Si", "Si", "Ta", "Ta", "Si", "Si", "Si", "Si", "Ta", "Ta", "Si", "Si", "Ta", "Ta", "Si", "Si", "Si", "Si", "Si", "Si", "Ta", "Ta", "Si", "Si", "Cu", "Cu", "Cu", "Cu", "Cu", "Cu", "Cu", "Cu", "Cu", "Au", "Au", "Au", "Au", "Au", "Au", "Au", "Au", "Au", "Cu", "Cu", "Cu", "Cu", "Cu", "Cu", "Cu", "Cu", "Cu", "Au", "Au", "Au", "Au", "Au", "Au", "Au", "Au", "Au", "Cu", "Cu", "Cu", "Cu", "Cu", "Cu", "Cu", "Cu", "Cu", "Au", "Au", "Au", "Au", "Au", "Au", "Au", "Au", "Au", "Cu", "Cu", "Cu", "Cu", "Cu", "Cu", "Cu", "Cu", "Cu", "Au", "Au", "Au", "Au", "Au", "Au", "Au", "Au", "Au"], "positions_angstrom": [[-13.437, -2.364, 5.5], [-5.331, -2.364, 5.5], [-11.976, -4.677, 5.718], [-8.075, 2.428, 5.718], [-6.653, 0.162, 5.658], [-14.758, 0.162, 5.658], [-10.946, -1.78, 5.982], [-7.045, 5.326, 5.982], [-4.109, 0.518, 5.812], [-12.215, 0.518, 5.812], [-5.607, 3.129, 5.872], [-9.507, -3.976, 5.872], [-2.431, 2.537, 6.167], [-10.536, 2.537, 6.167], [-3.832, 4.926, 6.389], [-7.732, -2.179, 6.389], [-1.007, 0.098, 6.205], [-9.112, 0.098, 6.205], [-6.672, 1.582, 7.733], [-10.572, -5.523, 7.733], [-13.396, -0.744, 7.795], [-5.291, -0.744, 7.795], [-12.022, -3.07, 7.862], [-8.121, 4.035, 7.862], [-4.177, 2.273, 8.046], [-12.282, 2.273, 8.046], [-10.873, -0.159, 8.087], [-2.768, -0.159, 8.087], [-9.575, -2.397, 8.165], [-5.674, 4.708, 8.165], [-3.903, 6.522, 8.469], [-7.804, -0.583, 8.469], [-1.067, 1.767, 8.523], [-9.172, 1.767, 8.523], [-14.44, -2.988, 8.577], [-6.335, -2.988, 8.577], [-12.0, -1.519, 9.961], [-3.894, -1.534, 9.962], [-10.608, -3.885, 10.044], [-6.708, 3.22, 10.05], [-5.288, 0.913, 10.035], [-13.39, 0.91, 10.038], [-9.53, -0.874, 10.436], [-5.637, 6.236, 10.402], [-4.19, 3.806, 10.377], [-8.089, -3.286, 10.4], [-2.865, 1.56, 10.354], [-10.958, 1.558, 10.365], [-13.116, -3.7, 10.671], [-9.214, 3.393, 10.679], [-14.469, -1.367, 10.772], [-6.36, -1.372, 10.74], [-11.633, -6.163, 10.813], [-7.748, 0.956, 10.786], [-5.246, 2.371, 12.2], [-9.173, -4.732, 12.172], [-3.92, 0.094, 12.213], [-12.022, 0.131, 12.248], [-10.708, -2.19, 12.287], [-6.743, 4.91, 12.332], [-2.799, 3.073, 12.568], [-10.896, 3.044, 12.593], [-4.257, 5.402, 12.589], [-8.082, -1.656, 12.662], [-1.47, 0.741, 12.6], [-9.507, 0.684, 12.722], [-6.488, 0.297, 12.892], [-14.557, 0.328, 12.976], [-11.692, -4.465, 12.832], [-7.764, 2.622, 12.844], [-13.068, -2.128, 13.04], [-4.973, -2.188, 13.003], [-16.108, 4.215, 15.077], [-12.172, 6.757, 14.694], [-20.121, 1.843, 14.752], [-14.743, 1.756, 15.09], [-10.806, 4.281, 14.96], [-18.746, -0.332, 14.628], [-13.265, -0.497, 14.868], [-9.356, 1.964, 14.932], [-17.244, -3.167, 14.094], [-17.432, 1.914, 15.062], [-13.544, 4.065, 14.32], [-21.366, -0.503, 14.952], [-16.115, -0.547, 14.839], [-11.996, 1.861, 14.954], [-19.696, -2.738, 15.18], [-18.824, 4.283, 15.101], [-14.775, 6.598, 14.912], [-22.739, 1.905, 15.229], [-17.73, 3.286, 17.309], [-13.708, 5.627, 17.128], [-21.711, 0.856, 17.325], [-16.301, 0.882, 17.227], [-12.317, 3.332, 17.131], [-20.373, -1.42, 17.308], [-14.967, -1.406, 17.264], [-10.909, 0.911, 17.23], [-18.965, -3.846, 17.39], [-14.943, 3.31, 17.245], [-11.044, 5.675, 17.158], [-19.026, 0.916, 17.182], [-13.557, 0.925, 17.239], [-9.632, 3.305, 17.217], [-17.658, -1.46, 17.072], [-16.407, 5.663, 17.22], [-12.476, 7.993, 17.19], [-20.476, 3.273, 17.136], [-15.253, 4.747, 19.489], [-11.251, 7.116, 19.489], [-19.255, 2.379, 19.489], [-13.851, 2.379, 19.489], [-9.849, 4.747, 19.489], [-17.853, 0.01, 19.489], [-12.45, 0.01, 19.489], [-8.448, 2.379, 19.489], [-16.452, -2.358, 19.489], [-16.553, 2.379, 19.489], [-12.551, 4.747, 19.489], [-20.555, 0.01, 19.489], [-15.151, 0.01, 19.489], [-11.149, 2.379, 19.489], [-19.153, -2.358, 19.489], [-17.954, 4.747, 19.489], [-13.952, 7.116, 19.489], [-21.956, 2.379, 19.489], [-16.827, 3.815, 21.705], [-12.825, 6.184, 21.705], [-20.829, 1.447, 21.705], [-15.426, 1.447, 21.705], [-11.424, 3.815, 21.705], [-19.428, -0.921, 21.705], [-14.024, -0.921, 21.705], [-10.022, 1.447, 21.705], [-18.026, -3.29, 21.705], [-14.126, 3.815, 21.705], [-10.124, 6.184, 21.705], [-18.127, 1.447, 21.705], [-12.724, 1.447, 21.705], [-8.722, 3.815, 21.705], [-16.726, -0.921, 21.705], [-15.527, 6.184, 21.705], [-11.525, 8.552, 21.705], [-19.529, 3.815, 21.705]]}, "structure_relaxed_by_DFT": {"cell_angstrom": [[-4.205, 7.105, 0.0], [-12.006, -7.105, 0.0], [0.0, 0.0, 27.205]], "elements": ["Si", "Si", "Ta", "Ta", "Si", "Si", "Ta", "Ta", "Si", "Si", "Si", "Si", "Si", "Si", "Ta", "Ta", "Si", "Si", "Si", "Si", "Ta", "Ta", "Si", "Si", "Ta", "Ta", "Si", "Si", "Si", "Si", "Si", "Si", "Ta", "Ta", "Si", "Si", "Si", "Si", "Ta", "Ta", "Si", "Si", "Ta", "Ta", "Si", "Si", "Si", "Si", "Si", "Si", "Ta", "Ta", "Si", "Si", "Si", "Si", "Ta", "Ta", "Si", "Si", "Ta", "Ta", "Si", "Si", "Si", "Si", "Si", "Si", "Ta", "Ta", "Si", "Si", "Cu", "Cu", "Cu", "Cu", "Cu", "Cu", "Cu", "Cu", "Cu", "Au", "Au", "Au", "Au", "Au", "Au", "Au", "Au", "Au", "Cu", "Cu", "Cu", "Cu", "Cu", "Cu", "Cu", "Cu", "Cu", "Au", "Au", "Au", "Au", "Au", "Au", "Au", "Au", "Au", "Cu", "Cu", "Cu", "Cu", "Cu", "Cu", "Cu", "Cu", "Cu", "Au", "Au", "Au", "Au", "Au", "Au", "Au", "Au", "Au", "Cu", "Cu", "Cu", "Cu", "Cu", "Cu", "Cu", "Cu", "Cu", "Au", "Au", "Au", "Au", "Au", "Au", "Au", "Au", "Au"], "positions_angstrom": [[-13.437, -2.364, 5.5], [-5.331, -2.364, 5.5], [-11.976, -4.677, 5.718], [-8.075, 2.428, 5.718], [-6.653, 0.162, 5.658], [-14.758, 0.162, 5.658], [-10.946, -1.78, 5.982], [-7.045, 5.326, 5.982], [-4.109, 0.518, 5.812], [-12.215, 0.518, 5.812], [-5.607, 3.129, 5.872], [-9.507, -3.976, 5.872], [-2.431, 2.537, 6.167], [-10.536, 2.537, 6.167], [-3.832, 4.926, 6.389], [-7.732, -2.179, 6.389], [-1.007, 0.098, 6.205], [-9.112, 0.098, 6.205], [-6.672, 1.582, 7.733], [-10.572, -5.523, 7.733], [-13.396, -0.744, 7.795], [-5.291, -0.744, 7.795], [-12.022, -3.07, 7.862], [-8.121, 4.035, 7.862], [-4.177, 2.273, 8.046], [-12.282, 2.273, 8.046], [-10.873, -0.159, 8.087], [-2.768, -0.159, 8.087], [-9.575, -2.397, 8.165], [-5.674, 4.708, 8.165], [-3.903, 6.522, 8.469], [-7.804, -0.583, 8.469], [-1.067, 1.767, 8.523], [-9.172, 1.767, 8.523], [-14.44, -2.988, 8.577], [-6.335, -2.988, 8.577], [-11.999, -1.517, 9.975], [-3.895, -1.529, 9.971], [-10.587, -3.874, 10.056], [-6.692, 3.235, 10.061], [-5.274, 0.902, 10.042], [-13.373, 0.898, 10.054], [-9.527, -0.897, 10.472], [-5.641, 6.219, 10.442], [-4.179, 3.793, 10.408], [-8.074, -3.303, 10.432], [-2.854, 1.566, 10.381], [-10.951, 1.564, 10.39], [-13.099, -3.714, 10.668], [-9.2, 3.389, 10.677], [-14.47, -1.377, 10.794], [-6.366, -1.371, 10.756], [-11.638, -6.154, 10.828], [-7.754, 0.963, 10.812], [-5.238, 2.37, 12.261], [-9.162, -4.727, 12.23], [-3.915, 0.083, 12.191], [-12.007, 0.115, 12.228], [-10.661, -2.217, 12.337], [-6.732, 4.902, 12.392], [-2.75, 3.088, 12.575], [-10.846, 3.045, 12.609], [-4.237, 5.435, 12.623], [-8.048, -1.666, 12.713], [-1.476, 0.718, 12.685], [-9.521, 0.672, 12.791], [-6.457, 0.306, 12.904], [-14.537, 0.341, 12.972], [-11.702, -4.475, 12.85], [-7.782, 2.624, 12.852], [-13.033, -2.118, 13.026], [-4.97, -2.161, 13.025], [-16.138, 4.225, 15.085], [-12.191, 6.799, 14.692], [-20.118, 1.849, 14.742], [-14.754, 1.76, 15.112], [-10.856, 4.318, 14.947], [-18.728, -0.378, 14.638], [-13.276, -0.491, 14.878], [-9.378, 1.986, 14.94], [-17.223, -3.146, 14.117], [-17.45, 1.918, 15.09], [-13.568, 4.092, 14.405], [-21.353, -0.499, 14.978], [-16.105, -0.521, 14.871], [-12.018, 1.874, 14.957], [-19.705, -2.746, 15.185], [-18.828, 4.293, 15.128], [-14.805, 6.609, 14.916], [-22.738, 1.901, 15.232], [-17.764, 3.28, 17.313], [-13.719, 5.624, 17.099], [-21.741, 0.845, 17.321], [-16.338, 0.883, 17.238], [-12.34, 3.35, 17.098], [-20.397, -1.432, 17.303], [-15.002, -1.405, 17.261], [-10.936, 0.913, 17.217], [-18.988, -3.85, 17.378], [-14.967, 3.314, 17.228], [-11.068, 5.688, 17.151], [-19.066, 0.902, 17.155], [-13.574, 0.933, 17.234], [-9.658, 3.316, 17.19], [-17.677, -1.462, 17.064], [-16.427, 5.67, 17.212], [-12.509, 8.005, 17.177], [-20.514, 3.252, 17.107], [-15.263, 4.756, 19.449], [-11.261, 7.124, 19.449], [-19.265, 2.388, 19.449], [-13.862, 2.388, 19.449], [-9.86, 4.756, 19.449], [-17.864, 0.019, 19.449], [-12.46, 0.019, 19.449], [-8.458, 2.388, 19.449], [-16.462, -2.349, 19.449], [-16.563, 2.388, 19.449], [-12.562, 4.756, 19.449], [-20.565, 0.019, 19.449], [-15.162, 0.019, 19.449], [-11.16, 2.388, 19.449], [-19.164, -2.349, 19.449], [-17.965, 4.756, 19.449], [-13.963, 7.124, 19.449], [-21.967, 2.388, 19.449], [-16.838, 3.824, 21.665], [-12.836, 6.193, 21.665], [-20.84, 1.456, 21.665], [-15.436, 1.456, 21.665], [-11.434, 3.824, 21.665], [-19.438, -0.912, 21.665], [-14.035, -0.912, 21.665], [-10.033, 1.456, 21.665], [-18.037, -3.281, 21.665], [-14.136, 3.824, 21.665], [-10.134, 6.193, 21.665], [-18.138, 1.456, 21.665], [-12.734, 1.456, 21.665], [-8.732, 3.824, 21.665], [-16.736, -0.912, 21.665], [-15.538, 6.193, 21.665], [-11.536, 8.561, 21.665], [-19.54, 3.824, 21.665]]}, "run_times": ["search of a film's placings with PET-MAD (144 atoms): 105 s on 16 vCPUs (Intel Xeon).", "r²SCAN+rVV10 relaxation of a slab, 5 runs (72 to 144 atoms): 78 to 870 s each on 16 vCPUs (AMD EPYC, Intel Xeon)."]}